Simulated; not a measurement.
{"formula": "Ba3CaU2S9", "space_group": "P-3m1", "property": "magnetic ground state among collinear orders", "method": {"name": "r²SCAN+rVV10", "program": "dft", "known_error": "On compounds of Ce, Yb and the actinides in our tests, it told rightly whether a magnet has a net moment or is an antiferromagnet in 29 of 41, and gave moments to 30 of 43 that have no magnetic order. Its competing phases and elements may have used any of our builds. Put on one zero, their energies agreed within 0.13 meV per atom in nine of ten, but about one magnetic run in fifty ended in another state."}, "notes": ["The moments are spins alone, and a site's is that within a sphere whose radius is about 0.4 of its atom's shortest bond.", "A label such as S2 counts that element's sites, in the structure's order.", "The values with spin–orbit coupling rest on a further run, with no atom moved and the spins started along c. All the others leave it out. A small change in an actinide's spin doesn't show that the coupling matters little.", "A partly filled 5f shell has several states in r²SCAN, and a calculation can end in one that is up to 0.1 eV per atom above the lowest, with another gap and another ranking of the magnetic orders.", "The moments on uranium are the spins alone, without the orbital moment, which opposes the spin and is usually as large or larger. The real moments on uranium, and their order, may be quite different, or they may vanish.", "r²SCAN puts the filled 5f levels of uranium too high and the empty ones too low, so the real gap may be much wider than r²SCAN's.", "With spin–orbit coupling a gap in r²SCAN+rVV10 is usually too narrow, so it needn't be nearer the real one than the gap without."], "caution": "Some of these results are doubtful; see the notes after them.", "values": {"magnetic_order": "antiferromagnetic", "kind_of_order_is_decided_in_this_method": true, "net_moment_μB_per_formula_unit": 0.0, "site_moments_μB": {"U": [1.14, -1.14], "S2": [0.04, -0.04]}, "with_spin_orbit": {"sizes_of_spin_moments_μB": {"U": 1.04}}, "without_it_on_the_same_k_points": {"sizes_of_spin_moments_μB": {"U": 1.14}}, "list_of_orders": [{"order": "the ground state's order (spins opposed in all of the U–U pairs at 5.22 Å, all at 7.31 Å and none at 7.33 Å)", "energy_meV_per_magnetic_atom": -18.2}, {"order": "spins opposed in all of the U–U pairs at 5.22 Å, none at 7.31 Å and none at 7.33 Å", "energy_meV_per_magnetic_atom": -17.4}, {"order": "spins opposed in 2/3 of the U–U pairs at 5.22 Å, 1/3 at 7.31 Å and 2/3 at 7.33 Å", "energy_meV_per_magnetic_atom": -12.8}, {"order": "spins opposed in 2/3 of the U–U pairs at 5.22 Å, 2/3 at 7.31 Å and 2/3 at 7.33 Å", "energy_meV_per_magnetic_atom": -12.6}, {"order": "parallel spins", "energy_meV_per_magnetic_atom": 0}]}, "structure": {"cell": {"a": 7.33, "c": 9.02}, "sites": [["Ba", "1a", 0, 0, 0], ["Ba", "2d", "1/3", "2/3", 0.3526], ["Ca", "1b", 0, 0, 0.5], ["U", "2d", "1/3", "2/3", 0.8305], ["S", "3e", 0.5, 0, 0], ["S", "6i", 0.1696, 0.8304, 0.6725]], "relaxed_in": "r²SCAN+rVV10", "starting_structure": "a calculated one from the Alexandria database"}, "ground_state": {"method": "r²SCAN+rVV10", "program": "dft", "energy_above_hull_meV_per_atom": 40}, "notes_on_the_results": {"notes": ["By their coarse meshes of k-points, the list's energies can be several meV off.", "Spins are opposed in all of the U–U pairs at 5.22 Å and in all at 7.31 Å. The spins form alternating (001) layers, 3.1 to 6.0 Å apart. The pairs that S bridges at over 140° are U–S–U at 5.22 Å (180°), all opposed.", "This is the lowest state found from nine collinear starts. The list's distances and energies, per U, are from rougher runs with fewer k-points, on the structure relaxed from parallel spins. With the full k-points, and relaxed only where that promised a gain, this state lies 17.9 meV per U below parallel spins. Relaxing this order promised next to no gain, so its structure is the one to which the parallel start relaxed. The list leaves out further states, from −7.4 up."]}}